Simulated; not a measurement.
{"formula": "Sr4(CN2)N2", "space_group": "Pnma", "property": "Seebeck coefficient against doping and temperature", "of": {"carriers": "electrons"}, "method": {"name": "Boltzmann equation at a constant relaxation time, on HSE06's bands with spin–orbit coupling, as our own script fitted them to its levels and r²SCAN's", "program": "The DFT code and BoltzTraP2 26.3.1", "known_error": "In our only tests with gaps over 1 eV in r²SCAN, on three oxides and TiCoSb, whose gaps reach 2.2 eV, it fell short of all 14 measured coefficients, typically by a third."}, "notes": ["BoltzTraP2 interpolated the bands from 89 k-points that symmetry leaves distinct, and misses further points near the edges by about 2 meV.", "Each mass is that of one parabolic band with as many electrons and the same conductivity or Seebeck coefficient.", "The values without an axis are for grains of all orientations side by side.", "While one sign of carrier conducts, the coefficient depends on how the relaxation time changes with energy, and not on its length. The second set of values has scattering in proportion to the density of states, which in doped crystals missed measurements by more, nearly always falling short, and sometimes had the wrong sign.", "The highest power factor is sought among the dopings of 10¹⁷ to 10²¹ per cm³ that give the coefficient the carriers' own sign, and leave the Fermi level within 0.5 eV of the gap.", "Doping only moves the Fermi level in the static crystal's bands, which is crude at 10²¹ per cm³. Phonon drag and polarons are left out, and whether the crystal can be so doped or so heated isn't calculated.", "The remaining notes are on the crystal's structure and ground state.", "The gap in r²SCAN is typically 20 to 30% too narrow, by our tests."], "caution": "Some of these results are doubtful; see the notes after them.", "structure": {"cell": {"a": 12.27, "b": 3.815, "c": 14.417}, "sites": [["Sr", "4c", 0.0946, 0.25, 0.185], ["Sr", "4c", 0.1591, 0.25, 0.7607], ["Sr", "4c", 0.3752, 0.25, 0.4674], ["Sr", "4c", 0.3866, 0.25, 0.9028], ["C", "4c", 0.3515, 0.25, 0.097], ["N", "4c", 0.013, 0.25, 0.8795], ["N", "4c", 0.2204, 0.25, 0.3302], ["N", "4c", 0.2598, 0.25, 0.0622], ["N", "4c", 0.4448, 0.25, 0.1298]], "relaxed_in": "r²SCAN", "starting_structure": "a measured one from the Crystallography Open Database"}, "values": {"net_doping_per_cm3": [1e+18, 1e+19, 1e+20, 1e+21], "seebeck_coefficient_microvolt_per_K": {"300 K": [-392, -202, -66, null], "600 K": [-484, -289, -117, null], "900 K": [-536, -340, -156, null]}, "seebeck_coefficient_with_scattering_by_density_of_states_microvolt_per_K": {"300 K": [-339, -156, -39, null], "600 K": [-430, -237, -74, null], "900 K": [-480, -284, -103, null]}, "seebeck_coefficient_by_axis_microvolt_per_K": {"a": {"300 K": [-392, -203, -66, null], "600 K": [-484, -289, -117, null], "900 K": [-534, -337, -150, null]}, "b": {"300 K": [-392, -203, -66, null], "600 K": [-487, -292, -123, null], "900 K": [-546, -350, -171, null]}, "c": {"300 K": [-391, -202, -66, null], "600 K": [-480, -285, -109, null], "900 K": [-525, -328, -139, null]}}, "conductivity_over_relaxation_time_1e18_per_ohm_m_s": {"300 K": [0.06, 0.6, 5.4, null], "600 K": [0.057, 0.56, 5.2, null], "900 K": [0.052, 0.52, 4.8, null]}, "conductivity_over_relaxation_time_by_axis_1e18_per_ohm_m_s": {"a": {"300 K": [0.051, 0.5, 4.6, null], "600 K": [0.048, 0.47, 4.4, null], "900 K": [0.044, 0.44, 4.0, null]}, "b": {"300 K": [0.073, 0.72, 6.7, null], "600 K": [0.069, 0.69, 6.5, null], "900 K": [0.066, 0.66, 6.3, null]}, "c": {"300 K": [0.057, 0.56, 5.1, null], "600 K": [0.053, 0.52, 4.8, null], "900 K": [0.047, 0.47, 4.2, null]}}, "fermi_level_above_the_conduction_band_bottom_eV": {"300 K": [-0.05, 0.02, 0.16, null], "600 K": [-0.16, -0.04, 0.14, null], "900 K": [-0.29, -0.11, 0.11, null]}, "conductivity_mass_in_electron_masses": {"300 K": [0.47, 0.47, 0.52, null], "600 K": [0.5, 0.5, 0.54, null], "900 K": [0.54, 0.54, 0.58, null]}, "seebeck_mass_in_electron_masses": {"300 K": [0.45, 0.46, 0.49, null], "600 K": [0.46, 0.47, 0.47, null], "900 K": [0.47, 0.47, 0.46, null]}, "highest_power_factor_over_relaxation_time_1e10_W_per_m_K2_s": {"300 K": 2.7, "600 K": 7.4, "900 K": 12}, "doping_at_that_power_factor_per_cm3": {"300 K": 3e+19, "600 K": 7e+19, "900 K": 1e+20}, "seebeck_coefficient_at_that_power_factor_microvolt_per_K": {"300 K": -130, "600 K": -142, "900 K": -159}, "gap_of_these_bands_eV": 2.14}, "ground_state": {"method": "r²SCAN", "program": "dft", "energy_above_hull_meV_per_atom": 0, "magnetic_order": "none"}, "notes_on_the_results": {"notes": ["The bands are r²SCAN's, corrected by a fit to HSE06's own levels at 34 k-points. Near the edges the fit misses a point that is left out of it by about 6 meV, on average.", "The bands have a gap of 2.14 eV, against a gap of 1.53 eV in r²SCAN with spin–orbit coupling.", "Within 0.3 eV of their bottom, the conduction bands have minima at Γ (one valley). Near the valence band's top the fit misses one of HSE06's own levels by 27 meV.", "A null Seebeck coefficient at one doping is where the Fermi level would lie over 0.5 eV beyond the gap, which wasn't calculated."]}, "run_times": {"this_property": ["r²SCAN+SOC single point with band energies, 7 runs (36 atoms, 12 k-points): from 27 s (bands at 4 k-points) to 96 s (bands at 39 k-points) on 16 vCPUs (AMD EPYC), summing to 6.1 min.", "Gaussian-process model of a hybrid's correction to the bands, 3 runs: 1 to 2 s each on 4 vCPUs (AMD EPYC), summing to 5 s.", "HSE06+SOC single point with band energies, 5 runs (36 atoms, 6 k-points, bands at 6 k-points, light settings): 1.9 to 2.5 min each on 32 vCPUs, summing to 11 min.", "BoltzTraP2, band interpolation and Boltzmann transport (36 atoms, 29 bands, 89 irreducible k-points): 4 s on 4 vCPUs (AMD EPYC).", "BoltzTraP2, band interpolation and search for valleys (36 atoms, 29 bands, 89 irreducible k-points): 3 s on 4 vCPUs (AMD EPYC).", "Together these used 7.6 vCPU-hours."]}}